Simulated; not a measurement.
{"formula": "Au3AlSn2", "space_group": "Pm", "property": "electric field gradients and quadrupole couplings", "method": {"name": "r²SCAN", "program": "dft", "known_error": "These runs use's own PAW data, which differ from the ground state's."}, "notes": ["The gradients are for atoms at rest. Vzz is the tensor's principal value of largest size. A coupling is the size of eQVzz/h, for the isotope's tabulated quadrupole moment Q (Stone, IAEA, INDC(NDS)-0833, 2021). A site's number counts its element's sites in the structure's order.", "Spin–orbit coupling is left out, which can move the gradients at and beside Au and Sn. In our tests it moved some heavy elements' by next to nothing, and Bi's in Bi₂Se₃ by over half."], "caution": "Some of these results are doubtful; see the notes after them.", "values": {"sites": {"Au1": {"Vzz_1e21_V_per_m2": -10.5, "asymmetry": 0.66, "Vzz_axis": "at 49° to its shortest bond (to Al)", "isotope": "197Au", "quadrupole_coupling_size_MHz": 139, "highest_NQR_line_MHz": 74.1}, "Au2": {"Vzz_1e21_V_per_m2": -9.39, "asymmetry": 0.26, "Vzz_axis": "towards a neighbouring Au", "isotope": "197Au", "quadrupole_coupling_size_MHz": 124, "highest_NQR_line_MHz": 62.8}, "Au3": {"Vzz_1e21_V_per_m2": -13.2, "asymmetry": 0.29, "Vzz_axis": "at 27° to its shortest bond (to Al)", "isotope": "197Au", "quadrupole_coupling_size_MHz": 174, "highest_NQR_line_MHz": 88.2}, "Al": {"Vzz_1e21_V_per_m2": 1.82, "asymmetry": 0.43, "isotope": "27Al", "quadrupole_coupling_size_MHz": 6.45, "highest_NQR_line_MHz": 1.87}, "Sn1": {"Vzz_1e21_V_per_m2": 1.8, "asymmetry": 0.88}, "Sn2": {"Vzz_1e21_V_per_m2": -5.15, "asymmetry": 1.0}}}, "structure": {"cell": {"a": 4.182, "b": 3.797, "c": 7.706, "beta": 93.67}, "sites": [["Au", "1a", 0, 0, 0], ["Au", "1a", 0.4294, 0, 0.7266], ["Au", "1b", 0.6362, 0.5, 0.4762], ["Al", "1b", 0.9932, 0.5, 0.7588], ["Sn", "1a", 0.0953, 0, 0.3795], ["Sn", "1b", 0.5291, 0.5, 0.1041]], "relaxed_in": "r²SCAN", "starting_structure": "a calculated one from the Alexandria database"}, "ground_state": {"method": "r²SCAN", "program": "dft", "energy_above_hull_meV_per_atom": 87, "magnetic_order": "none"}, "notes_on_the_results": {"notes": ["By Löwdin's projections in the DFT code, Au1's d orbitals hold 9.60 electrons, and dxy + dx²−y² − (dxz + dyz)/2 − dz² is +0.02, with z along the axis of Vzz; Au2's d orbitals hold 9.66 electrons, and dxy + dx²−y² − (dxz + dyz)/2 − dz² is 0.00, with z along the axis of Vzz; Au3's d orbitals hold 9.61 electrons, and dxy + dx²−y² − (dxz + dyz)/2 − dz² is +0.03, with z along the axis of Vzz. These counts move charge from anions to cations, so they compare only between sites with like neighbours, and to about 0.03 electron. A positive imbalance makes Vzz more positive, but uneven p orbitals, which aren't counted, often outweigh it.", "The gradient at Au1, Au2 and Au3 is less sure than the known error says. Those of linear gold(I) were 11 to 38% too small, and those of square-planar gold(III) up to 1.9 mm/s off, most of all where the measured one is near zero.", "At Al, Sn1 and Sn2, a coarser mesh of k-points may change the gradient by up to a quarter, or by 0.04 × 10²¹ V/m² where it is small.", "Where the asymmetry is near 1, Vzz's sign and axis say little."]}, "run_times": {"this_property": ["r²SCAN single point with electric field gradients (6 atoms, 3,240 k-points): 2.0 min on 16 vCPUs (Intel Xeon).", "r²SCAN single point with electric field gradients on a coarser k-mesh as a check (6 atoms, 1,452 k-points): 98 s on 4 vCPUs (Intel Xeon).", "r²SCAN single point (6 atoms, 720 k-points): 28 s on 4 vCPUs (AMD EPYC).", "Together these used 40 vCPU-minutes."]}}